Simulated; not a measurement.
{"material": "amorphous Hf₈₃Ta₁₇ oxide", "nominal_atomic_percent": {"Hf": 26.9, "O": 67.59, "Ta": 5.51}, "how_its_cells_were_made": "The learned potential PET-MAD-S 1.6 cooled 6 melts of about 101 atoms (starting temperature 4100 to 4500 K) at 91 to 99 K/ps, with its pressure corrected to DFT's, to 45% of their starting temperature, and then to 300 K in a few ps. VASP, in r²SCAN+rVV10 without spin, then relaxed each glass's atoms and volume at 0 K. Springs kept the hot anions from pairing. So fast a quench leaves more disorder than a real glass has, and the composition may really crystallise or unmix.", "cells": 6, "density": {"method": "The volume that VASP's r²SCAN+rVV10 gave after the learned potential's quench.", "known_error": "It was 4% from the measured density (root mean square) in 45 oxide glasses and dense films.", "g_per_cm3": 9.18}, "thermal_conductivity": {"method": "Calculated by the harmonic theory of Allen and Feldman, in r²SCAN+rVV10 without spin, by our plane-wave PAW DFT code. That relaxed each cell's atoms again at its volume, to 0.003 eV/Å, and found its force constants by perturbation theory, at 500 eV and Γ. They were interpolated to 4×4×4 wavevectors, with the long-ranged forces of the Born charges. A mode's diffusivity sums its couplings to the others by the heat flux, and we gave that sum's delta function a Gaussian's standard deviation of 1.1 to 1.2 meV, which is four spacings of the lower half of the modes. The modes have Bose–Einstein statistics, and the structure is frozen at every temperature. Anharmonicity, the long free paths of sound waves, any electrons' heat and a film's interfaces are left out.", "known_error": "It usually reads low, and it failed its check on films. For about 55 bulk oxide glasses at room temperature, it gave a median 0.8 of the measured value, and 0.65 to 1.1 for eight in ten. About a quarter of those were measured as diffusivities, which we multiplied by our own heat capacities. For 19 oxide and nitride films the median was 0.8 too, but that range was 0.5 to 1.6, and it predicted the changes between one laboratory's films no better than assuming none. In–Zn and In–Ga–Zn oxides read 0.45 to 0.75, and no oxide of Hf or Zr could be checked. Other temperatures are nearly unchecked, and the cold values can be much lower still, as Si₃N₄'s was at 100 K.", "numerical_tests": "In tests on three to fourteen oxide cells each, other k-points, a higher cutoff or HSE06 moved the value at 300 K by under 2%. Twice the atoms moved Al₂O₃'s by 2%, and SiO₂'s by −1 ± 8%. VASP's force constants, with our own sum, agreed within 3% in two cells.", "at_300_k_w_per_m_k": 0.814, "its_standard_error_over_the_cells": 0.02, "by_cell_at_300_k_w_per_m_k": {"1": 0.848, "2": 0.731, "3": 0.827, "4": 0.828, "5": 0.813, "6": 0.837}, "thermal_diffusivity_at_300_k_mm2_per_s": 0.325, "by_temperature_w_per_m_k": {"100 K": 0.395, "150 K": 0.546, "200 K": 0.663, "250 K": 0.75, "300 K": 0.814, "400 K": 0.894, "500 K": 0.94, "600 K": 0.967}}, "minimum_thermal_conductivity": {"method": "Cahill and Pohl's formula, for comparison, with the speeds of sound from Voigt's averages of VASP's r²SCAN+rVV10 elastic constants. For those a learned potential proposed how the ions follow a strain.", "known_error": "For about 75 oxides and nitrides, the value at 300 K was a median 1.0 times the measured one, and 0.7 to 1.6 for eight in ten. Such cells' Young's moduli average about a fifth under the measured ones, so the speeds are probably a tenth low.", "longitudinal_and_transverse_speeds_km_per_s": [4.6, 2.4], "at_300_k_w_per_m_k": 0.89, "at_high_temperature_w_per_m_k": 0.97}, "thermodynamics": {"method": "Our harmonic sums over the same r²SCAN+rVV10 modes of our DFT code, at constant volume.", "known_error": "They weren't checked against measurements. They leave out anharmonicity, expansion, the glass transition and the configurational entropy.", "heat_capacity_j_per_g_k": {"100 K": 0.116, "150 K": 0.171, "200 K": 0.215, "250 K": 0.248, "300 K": 0.273, "400 K": 0.305, "500 K": 0.323, "600 K": 0.334}, "vibrational_entropy_at_300_k_j_per_k_and_mole_of_atoms": 20.3, "zero_point_energy_mev_per_atom": 68.5}, "vibrations": {"method": "Our sums over the same harmonic r²SCAN+rVV10 modes and Allen–Feldman diffusivities of our DFT code, with the cells pooled. A participation ratio is 1 where all atoms share a mode's energy equally.", "known_error": "They weren't checked against measurements. In four cells of various glasses, VASP's wavenumbers agreed within about 5 cm⁻¹ (root mean square). So small a cell describes the lowest band poorly, and overstates a localised mode's participation ratio.", "columns": ["per cent of the modes", "their mean diffusivity in mm²/s", "per cent of the conductivity at 300 K", "their mean participation ratio at Γ", "per cent of the infrared intensity at Γ, by the Born charges of every cell"], "by_wavenumber_per_cm": {"0 to 50": [2.0, 0.723, 5.8, 0.18, 0.1], "50 to 100": [8.4, 0.441, 15.0, 0.24, 0.7], "100 to 150": [10.2, 0.375, 15.1, 0.26, 1.3], "150 to 200": [8.9, 0.316, 10.8, 0.32, 2.9], "200 to 250": [8.1, 0.24, 7.2, 0.35, 5.8], "250 to 300": [6.7, 0.254, 6.0, 0.33, 11.2], "300 to 350": [6.6, 0.302, 6.7, 0.33, 15.3], "350 to 400": [6.5, 0.305, 6.2, 0.34, 12.7], "400 to 450": [6.7, 0.305, 6.0, 0.33, 11.5], "450 to 500": [6.8, 0.29, 5.3, 0.31, 10.0], "500 to 550": [6.5, 0.28, 4.5, 0.29, 7.3], "550 to 600": [5.3, 0.302, 3.6, 0.28, 6.5], "600 to 650": [4.5, 0.315, 2.9, 0.26, 5.4], "650 to 700": [3.4, 0.31, 1.9, 0.27, 3.0], "700 to 750": [3.2, 0.288, 1.5, 0.26, 1.9], "750 to 800": [2.9, 0.227, 1.0, 0.2, 1.7], "800 to 850": [2.0, 0.117, 0.3, 0.11, 1.1], "850 to 900": [0.9, 0.065, 0.1, 0.06, 0.9], "900 to 950": [0.4, 0.022, 0.0, 0.04, 0.5]}}, "dielectric_response": {"method": "Perturbation theory in r²SCAN+rVV10 by our DFT code, on a shifted 2×2×2 mesh, with the ions' part from the harmonic modes at Γ. One soft mode can dominate that part in a cell, so these are medians over every cell.", "known_error": "These weren't themselves checked against measurements. In 356 oxide cells both constants were a median 2% above those of a method in VASP, whose static constant erred by about 25% against measured oxides. That one was 1.6 to 1.8 times too high for five of nine films with much La or Zr, and only 0.4 to 0.6 of the four highest measured constants, those of Nb₂O₅, SrTa₂O₆, LaLuO₃ and a bismuth borate.", "electronic_dielectric_constant": 4.42, "static_dielectric_constant": 19.3, "mean_born_charges_e": {"Hf": 5.08, "O": -2.49, "Ta": 5.9}}, "run_times": ["r²SCAN+rVV10 relaxation, perturbation theory with a field and Allen–Feldman sums in our DFT code, 6 runs (98 to 102 atoms): 773 to 923 s each on 16 vCPUs (AMD EPYC)."]}